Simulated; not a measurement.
{"formula": "Pb2ZrF8", "space_group": "Pnma", "property": "orbital make-up of the electronic states", "method": {"name": "r²SCAN, with Löwdin's projections of the states", "program": "our DFT code", "known_error": "In our tests on 61 crystals, our DFT code and VASP agreed within 0.05 eV on a centre and 1 point on a share nine times in ten, but another choice of orbitals often changes a share by 10 to 60% of itself, and typically moves a centre by 0.1 eV, or by 0.3 for an early metal's d and 0.7 for a metal's p."}, "notes": ["Our DFT code projects the states on free atoms' orbitals, made orthogonal by Löwdin's method, and our own script averages over energy, so counts and shares are approximate.", "A shell's centre is the mean energy of the middle 80% of its filled states, over all its element's atoms, and its marks are the means around their 10% and 90% points. Its count includes its share of the bonds, so a formally empty shell has one too.", "What a shell has below the lowest energy that is counted, as in the 2s bands of N, O and F, is left out, so its count can be short.", "Energies are from the valence-band top, and states are counted down to −12 eV, or −17 for Pb 6s. A shell may have gaps between its marks, so its centre is a mean and needn't be a level. Weight in a distant band can pull a mark far out, and the centre too.", "The shares of the highest filled and the lowest empty state are means over any states that are degenerate with them. Those within 0.3 eV can differ, since a flatter band nearby can outweigh that state.", "The rest of the states lies in shells that aren't named, such as most elements' outer s, or in no orbital, as between the atoms. Most metals' empty p shells aren't projected on, so their neighbours' counts and shares take in part of that weight.", "These states are calculated without spin–orbit coupling, which would split Pb 6p.", "The remaining notes are on the crystal's structure and ground state.", "The gap of a halide in r²SCAN is typically 25 to 35% too narrow, by our tests.", "With spin–orbit coupling a gap in r²SCAN is usually too narrow, so it needn't be nearer the real one than the gap without."], "caution": "The crystal's structure or ground state is in some doubt; see the notes after the results.", "structure": {"cell": {"a": 9.584, "b": 5.474, "c": 11.628}, "sites": [["Pb", "4c", 0.0313, 0.25, 0.1673], ["Pb", "4c", 0.151, 0.25, 0.5601], ["Zr", "4c", 0.2587, 0.25, 0.8598], ["F", "4c", 0.3517, 0.25, 0.0262], ["F", "4c", 0.3566, 0.25, 0.6862], ["F", "8d", 0.093, 0.0183, 0.3597], ["F", "8d", 0.1421, 0.0038, 0.9622], ["F", "8d", 0.1476, 0.0093, 0.7512]], "relaxed_in": "r²SCAN", "starting_structure": "a calculated one from the Materials Project"}, "values": {"filled_shells": {"Pb 6s": {"electrons_per_atom": 1.9, "centre_eV": -3.89, "lower_mark_eV": -6.1, "upper_mark_eV": -0.2}, "Pb 6p": {"electrons_per_atom": 0.6, "centre_eV": -2.9, "lower_mark_eV": -4.0, "upper_mark_eV": -1.1}, "Zr 4d": {"electrons_per_atom": 1.5, "centre_eV": -3.45, "lower_mark_eV": -4.5, "upper_mark_eV": -2.1}, "F 2p": {"electrons_per_atom": 5.6, "centre_eV": -2.2, "lower_mark_eV": -3.9, "upper_mark_eV": -0.8}}, "shares_within_0.3_eV_of_the_valence_band_top_percent": {"F 2p": 67, "Pb 6s": 30, "Pb 6p": 1, "the rest": 1}, "shares_within_0.3_eV_of_the_conduction_band_bottom_percent": {"Zr 4d": 43, "Pb 6p": 41, "F 2p": 8, "Pb 6s": 1, "the rest": 8}, "shares_of_the_highest_filled_state_percent": {"F 2p": 68, "Pb 6s": 31, "Pb 6p": 1, "the rest": 1}, "shares_of_the_lowest_empty_state_percent": {"Pb 6p": 47, "Zr 4d": 37, "F 2p": 6, "Pb 6s": 1, "the rest": 8}}, "ground_state": {"method": "r²SCAN", "program": "our DFT code", "energy_above_hull_meV_per_atom": 4, "magnetic_order": "none"}, "notes_on_the_results": {"notes": ["The remaining notes are on the crystal's structure and ground state.", "The ground state's band edges weren't searched for again with spin–orbit coupling, so its gap with that may be too wide."]}, "run_times": {"this_property": ["Our DFT code, r²SCAN single point with density of states (44 atoms, 45 k-points, 300-point k-mesh for the density of states): 99 s on 16 vCPUs (AMD EPYC)."]}}